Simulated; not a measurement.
{"formula": "TaNbIr2", "space_group": "P4/mmm", "property": "orbital make-up of the electronic states", "method": {"name": "r²SCAN, with Löwdin's projections of the states", "program": "our DFT code", "known_error": "In our tests on 61 crystals, our DFT code and VASP agreed within 0.05 eV on a centre and 1 point on a share nine times in ten, but another choice of orbitals often changes a share by 10 to 60% of itself, and typically moves a centre by 0.1 eV, or by 0.3 for an early metal's d and 0.7 for a metal's p."}, "notes": ["Our DFT code projects the states on free atoms' orbitals, made orthogonal by Löwdin's method, and our own script averages over energy, so counts and shares are approximate.", "A shell's centre is the mean energy of the middle 80% of its filled states, over all its element's atoms, and its marks are the means around their 10% and 90% points. Its count includes its share of the bonds, so a formally empty shell has one too.", "Energies are from the Fermi level, and states are counted down to −12 eV, or −17 for Ta 5d and Nb 4d. A shell may have gaps between its marks, so its centre is a mean and needn't be a level. Weight in a distant band can pull a mark far out, and the centre too.", "Densities of states are of both spins, and are converged to about 5%, except beside narrow peaks and in dips. Those at the Fermi level are averaged over about 0.1 eV, so beside a steep edge they take in its tail.", "The rest of the states lies in shells that aren't named, such as most elements' outer s, or in no orbital, as between the atoms. Most metals' empty p shells aren't projected on, so their neighbours' counts and shares take in part of that weight.", "These states are calculated without spin–orbit coupling, which would split Ir 5d and Ta 5d."], "structure": {"cell": {"a": 2.868, "c": 7.707}, "sites": [["Ta", "1a", 0, 0, 0], ["Nb", "1b", 0, 0, 0.5], ["Ir", "2h", 0.5, 0.5, 0.2469]], "relaxed_in": "r²SCAN", "starting_structure": "a calculated one from the Alexandria database"}, "values": {"filled_shells": {"Ta 5d": {"electrons_per_atom": 3.9, "centre_eV": -3.02, "lower_mark_eV": -5.8, "upper_mark_eV": -0.4}, "Nb 4d": {"electrons_per_atom": 4.2, "centre_eV": -2.68, "lower_mark_eV": -5.5, "upper_mark_eV": -0.4}, "Ir 5d": {"electrons_per_atom": 7.9, "centre_eV": -3.33, "lower_mark_eV": -5.4, "upper_mark_eV": -1.1}}, "states_at_the_fermi_level_per_eV_per_atom": 0.73, "mean_states_per_eV_per_atom_in_ranges_from_the_fermi_level": {"−1.5 to 0 eV": 0.91, "−0.3 to 0 eV": 0.78, "0 to 0.3 eV": 0.72, "0 to 1.5 eV": 0.52}, "shares_at_the_fermi_level_percent": {"Ta 5d": 31, "Nb 4d": 30, "Ir 5d": 26, "the rest": 13}, "states_at_the_fermi_level_per_eV_per_atom_of_its_element": {"Ta 5d": 0.91, "Nb 4d": 0.88, "Ir 5d": 0.38}}, "ground_state": {"method": "r²SCAN", "program": "our DFT code", "energy_above_hull_meV_per_atom": 15, "magnetic_order": "none"}, "notes_on_the_results": {"notes": ["Within 1.5 eV of the Fermi level the density of states, per eV and atom and averaged over about 0.1 eV, is highest (1.09) at −0.75 eV. Within 1.5 eV of the Fermi level it is lowest (0.36) at +1.05 eV."]}, "run_times": {"this_property": ["Our DFT code, r²SCAN single point with density of states (4 atoms, 720 k-points, 4,761-point k-mesh for the density of states): 17 s on 4 vCPUs (AMD EPYC)."]}}